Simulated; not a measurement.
{"formula": "CrP4", "space_group": "C2/c", "property": "relaxed structure and ground state", "method": {"name": "BLYP", "program": "dft", "in_general": "The crystal is relaxed with density functional theory in a plane-wave PAW code, using BLYP, a GGA functional, with spin. DFT starts from a learned potential's guess (PET-MAD or PET-OMat) where that lies near the starting structure, and from the starting structure too where the guess goes far. A few collinear magnetic orders are tried wherever a moment survives, and the relaxation keeps the starting symmetry unless such an order lowers it. All this is at 0 K, for perfectly ordered crystals, without zero-point energy, spin–orbit coupling, a Hubbard U or long-range dispersion forces."}, "structure": {"cell": {"a": 5.301, "b": 11.013, "c": 6.048, "beta": 111.42}, "sites": [["Cr", "4e", 0, 0.0683, 0.25], ["P", "8f", 0.227, 0.2735, 0.8124], ["P", "8f", 0.2288, 0.4163, 0.3214]], "relaxed_in": "BLYP", "starting_structure": "a calculated one from the Materials Project", "before_relaxation": {"space_group": "C2/c", "cell": {"a": 5.174, "b": 10.696, "c": 5.725, "beta": 110.62}, "sites": [["Cr", "4e", 0, 0.061, 0.25], ["P", "8f", 0.2263, 0.2801, 0.8097], ["P", "8f", 0.2274, 0.4114, 0.3226]]}}, "values": {"volume_Å3_per_atom": 16.43, "density_g_per_cm3": 3.56, "formation_energy_eV_per_atom": -0.186, "band_gap_eV": 0.0, "magnetic_order": "antiferromagnetic", "net_spin_moment_μB_per_formula_unit": 0.0, "largest_atomic_spin_moment_μB": 1.1}, "notes_on_the_results": {"notes": ["Relaxed CrP₄: space group C2/c, 10 atoms in the primitive cell, 16.43 Å³ per atom, 3.56 g/cm³", "Neighbours: Cr has 6 P (2 at 2.35, 2 at 2.38 and 2 at 2.47 Å) [CrP₆ octahedron, angles 86 to 95°]. P1 has 3 P (1 at 2.24, 1 at 2.25 and 1 at 2.28 Å) and 1 Cr at 2.38 Å. P2 has 2 P at 2.26 and 2.28 Å and 2 Cr at 2.35 and 2.47 Å. The shortest Cr–Cr distance is 3.38 Å.", "Formation energy: −0.186 eV per atom, from antiferromagnetic bcc Cr (space group Im-3m) and black P (space group Cmce; measured enthalpies usually start from red P or else from white P, which lies higher).", "Magnetism: antiferromagnetic, with no net moment. Spins are opposed in all of the Cr–Cr pairs at 3.38 Å. The spins form alternating (001) layers, 2.8 Å apart. The moments within atomic spheres, whose radii are about 0.4 of each atom's shortest bond and so grow with it, are Cr ±1.10 μB.", "This is the lowest state found from 22 collinear starts. On one structure close to the final one, rougher runs with fewer k-points give the states these energies in meV per Cr, by the share of Cr–Cr pairs that are opposed: this order (all at 3.38 Å and all at 5.13 Å), −55; all at 3.38 Å and none at 5.13 Å, −51; all at 3.38 Å and half at 5.13 Å, −49; no moments, 0. With each relaxed and with the full k-points, this state lies 47 meV per Cr below parallel spins.", "Band gap (BLYP): none, so it is a metal. The density of states at the Fermi level, averaged over about 0.1 eV, is 0.32 per eV per atom."]}, "run_times": {"this_calculation": ["BLYP single point, 14 runs (10 atoms): from 6 s (240 k-points, light settings) to 19 s (240 k-points, spin-polarised, light settings) on 4 vCPUs (AMD EPYC), summing to 2.8 min.", "BLYP single point, 19 runs (spin-polarised): from 7 s to 25 s (both of those: 20 atoms, 120 k-points, light settings) on 16 vCPUs, summing to 4.1 min.", "BLYP relaxation (10 atoms, 120 k-points, 6 steps): 17 s on 4 vCPUs (AMD EPYC).", "BLYP relaxation, 6 runs: from 8 s (10 atoms, 240 k-points, 4 steps) to 27 s (10 atoms, 240 k-points, spin-polarised, 6 steps) on 16 vCPUs, summing to 1.9 min.", "BLYP single point with band energies (10 atoms, 600 k-points, bands at 414 k-points, spin-polarised): 35 s on 16 vCPUs (Intel Xeon).", "Together these used 2.0 vCPU-hours."]}}